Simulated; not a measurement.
{"formula": "Pd3SbO8", "space_group": "R-3m", "property": "relaxed structure and formation energy", "method": {"name": "r²SCAN", "program": "dft", "known_error": "On oxides and halides in our tests, it missed measured formation enthalpies by 0.07 eV per atom and volumes by 1% on average. Its competing phases and elements may have used any of our builds. Put on one zero, their energies agreed within 0.13 meV per atom in nine of ten, but about one magnetic run in fifty ended in another state."}, "notes": ["A learned potential took the relaxation's first steps, and DFT finished it. No distortion of lower symmetry was looked for, except any that an order of spins or orbitals brings, so the crystal may be unstable against one.", "The values with spin–orbit coupling rest on a further run, with no atom moved and the spins started along c. All the others leave it out.", "The hull is built from a list of measured and predicted phases of these elements, in the same method. Most of those were relaxed by a learned potential and then loosely by DFT, which in a few left the potential's cell as it was.", "In our tests the cohesive energies of 22 transition metals missed by 0.4 eV per atom on average, and a compound carries its elements' errors in proportion.", "The states at the Fermi level are averaged over about 0.1 eV.", "A label such as O1 counts that element's sites, in the structure's order.", "The formation energy is relative to fcc Pd (ferromagnetic in r²SCAN, unlike the real metal; the moments lower that metal by about 10 meV per Pd atom), rhombohedral Sb and O₂ molecules.", "Our list of phases has no other structure of this formula, so none was compared.", "Without a U, r²SCAN can turn an insulating oxide or halide with moments into a metal.", "r²SCAN can give a metal moments that are too large, or that the real one lacks, and can choose the wrong order."], "caution": "Some of these results are doubtful; see the notes after them.", "values": {"formation_energy_eV_per_atom": -0.653, "energy_above_hull_meV_per_atom": 109, "cohesive_energy_eV_per_atom": 3.78, "band_gap_eV": 0.0, "states_at_fermi_level_per_eV_per_atom": 0.29, "unenhanced_sommerfeld_coefficient_mJ_per_K2_per_mol_of_atoms": 0.68, "density_g_per_cm3": 5.8, "volume_Å3_per_atom": 13.58, "magnetic_order": "ferromagnetic", "kind_of_order_is_decided_in_this_method": false, "net_moment_μB_per_formula_unit": 0.81, "formation_energy_with_spin_orbit_eV_per_atom": -0.653, "band_gap_with_spin_orbit_eV": 0.0, "states_at_fermi_level_with_spin_orbit_per_eV_per_atom": 0.29, "dimensions_of_bonding": 3, "is_polar": false, "nearest_neighbours_Å": {"Pd–O": 2.0, "Sb–O": 2.02}, "neighbours": {"Pd": "6 O (2 at 2.00 and 4 at 2.07 Å) [PdO₆ octahedron, angles 81 to 99°]", "Sb": "6 O at 2.02 Å [SbO₆ octahedron, angles 83 to 97°]", "O1": "3 Pd at 2.00 Å", "O2": "1 Sb at 2.02 Å and 2 Pd at 2.07 Å"}, "shortest_distances_of_other_pairs_Å": {"Pd–Pd": 3.05, "Pd–Sb": 3.08}, "lowest_mixture_of_other_formulas": [{"formula": "Pd2SbO6", "space_group": "P4_2/mnm", "share_of_atoms": 0.75, "formation_energy_eV_per_atom": -0.866, "structure_is_from": "Alexandria"}, {"formula": "PdO2", "space_group": "Pnnm", "share_of_atoms": 0.25, "formation_energy_eV_per_atom": -0.449, "structure_is_by_analogy": true}], "energy_above_that_mixture_meV_per_atom": 109}, "structure": {"cell": {"a": 6.105, "c": 15.142}, "sites": [["Pd", "9d", 0.5, 0, 0.5], ["Sb", "3a", 0, 0, 0], ["O", "6c", 0, 0, 0.2293], ["O", "18h", 0.146, 0.854, 0.0856]], "relaxed_in": "r²SCAN", "before_relaxation": {"source": "a calculated one, made by putting other elements into a structure from the Materials Project or the Crystallography Open Database and relaxing it with the learned potential PET-OMat", "space_group": "R-3m", "cell": {"a": 6.224, "c": 15.231}, "sites": [["Pd", "9d", 0.5, 0, 0.5], ["Sb", "3a", 0, 0, 0], ["O", "6c", 0, 0, 0.2302], ["O", "18h", 0.1445, 0.8555, 0.0877]]}}, "notes_on_the_results": {"notes": ["Through its 6 O, Pd shares edges with 4 Pd and 2 Sb. Through its 6 O, Sb shares edges with 6 Pd.", "The magnetic order is undecided, since the lowest states are too close to rank with confidence.", "Its Fermi level lies about 0.6 eV above a gap of about 1.2 eV, with 1 electron between them for every 12 atoms."]}, "run_times": {"relaxation_and_ground_state": ["r²SCAN single point, 9 runs: from 6 s (12 atoms, 5×5×5 k-mesh, light settings) to 88 s (24 atoms, 64 k-points, spin-polarised, light settings) on 4 vCPUs, summing to 3.5 min.", "r²SCAN single point, 2 runs (24 atoms, 64 k-points, spin-polarised, light settings): 6 to 15 s each on 16 vCPUs (AMD EPYC).", "r²SCAN relaxation (12 atoms, 6×6×6 k-mesh, 6 steps): 15 s on 4 vCPUs (Intel Xeon 6975P-C).", "r²SCAN single point with band energies, 2 runs (12 atoms, 8×8×8 k-mesh, spin-polarised): 8 s (bands at 38 k-points) and 40 s (bands at 162 k-points) on 16 vCPUs (AMD EPYC).", "r²SCAN single point with band energies (12 atoms, 8×8×8 k-mesh, bands at 30 k-points, spin-polarised): 20 s on 4 vCPUs (Intel Xeon 6975P-C).", "r²SCAN single point with density of states (12 atoms, 5×5×5 k-mesh, 10×10×10 k-mesh for the density of states, spin-polarised): 19 s on 4 vCPUs (Intel Xeon 6975P-C).", "r²SCAN+SOC single point with density of states (12 atoms, 5×5×5 k-mesh, 10×10×10 k-mesh for the density of states): 3.3 min on 4 vCPUs (Intel Xeon 6975P-C).", "Together these used 49 vCPU-minutes."]}}